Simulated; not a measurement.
{"property": "binding of a point defect to a dislocation", "host": "Si", "host_structure": "diamond-cubic", "dislocation": "30° Shockley partial", "burgers_vector": "1/6⟨112⟩, 2.22 Å long", "line": "⟨110⟩", "glide_plane": "{111}", "form": "glide set, with its core atoms paired along the line", "defect": "Ta in place of Si", "series": ["Substitutes for Si, and its vacancy, at the 30° Shockley partial in Si, by defect", "Ta in place of Si at the dislocations of Si, by dislocation", "Substitutional Ta at the 30° Shockley partial in diamond-cubic elements, by host"], "definition": "The defect's energy in the perfect crystal less that at its best place found at the core, each over the same cell without it, so that a positive value means attraction. The defect is defined by the atoms added and removed, and may take any shape. The main value has the Fermi level at the middle of each method's own gap, and on each side the charge that HSE06 makes stable there, among those found. The cores' own bands keep their filling.", "cell": "A periodic cell of 576 atoms, 15.4 Å long along the line, has two straight dislocations of opposite sign, joined by a ribbon of intrinsic stacking fault. Each lies 18 Å from the nearest other, and the cell was strained to cancel its mean stress, except along the line. One dislocation takes the defect.", "method": "Plane-wave PAW DFT in our DFT code, at 0 K, with no vibrations or spin–orbit coupling. Every run has a cutoff of 330 eV (the middle of its fade, and below the program's default for many elements) and Gaussian smearing of 0.01 eV. r²SCAN relaxed the structures, at its own lattice. The values in HSE06 and a dielectric-dependent r²SCAN hybrid (8.5% exact exchange, which is 1/ε∞ in r²SCAN) are single points on those. Each supercell's energy follows our DFT code's search for lower electronic states, magnetic ones included. The reference is a perfect supercell of 576 atoms with the same length along the line. Forces are under 0.02 eV/Å, at the k-point (¼, ¼, ¼). Charged cells have Kumagai and Oba's correction, with r²SCAN's static permittivity (a mean of 11.7), and the two cells are aligned by the potential at the atoms farthest from the cores. A charge counts only where our own test finds its carriers bound to the defect, and not spread through the cell or along a core. A carrier that only a hybrid's own relaxation would trap is missed.", "search": "At the core the learned potential PET-MAD made 79 relaxations, from unlike sites and from random leaps. At each charge of the main search another learned potential relaxed 59 starts. DFT relaxed 13 structures: the lowest of those and some sites picked for their strain or bonding, and at other charges its own lowest. The perfect crystal was searched likewise, with 9 in DFT.", "known_errors": "This kind of calculation missed its small check against measurements. In Si, r²SCAN binds neutral O 44% and neutral B 90% more strongly than measured, and neutral Au 53% more weakly, though measurements average over sites. A weaker check of sites, mostly against images of nitride alloys, passed with 9 of 10: in eight cases in GaN, AlN and diamond (four from one experiment) r²SCAN puts the solute on the observed side of the core, as its size alone would, and in GaN it picks the dislocation that gathers more Al, but not the one that gathers more Mg. Binding energies in other hosts, and the charge levels, are unchecked. In 15 repeats, a cell with 1.8 times the atoms changed r²SCAN's binding by 0.025 eV (3%) on average, and by up to 0.08 eV (20%) for a charged dopant in GaAs. In 5, a longer line changed it by 0.016 eV (1%) on average. In 29 random cases, two searches from different seeds, one twice as wide and neither with exchanges of atoms, gave main values within 0.05 eV in 25. For a vacancy and an interstitial in SiC they differed by 0.6 and 0.7 eV (19 and 66%). In 6 cases the energy at some charge differed by over 0.1 eV, so the other charges and the levels are less sure. On 67 bindings in 14 semiconductors, r²SCAN in VASP differed by 0.024 eV (2%) on average, and at most by 0.18 eV (43%), for Cu in InP. That leaves out five in which VASP ended in another spin state, and those in which it gave no value. In 58 tests of r²SCAN, PBEsol and RPBE on small cells, these settings gave forces within 0.5% of those at 600 eV with the default cores.", "charge": {"at_the_core": 1, "in_the_perfect_crystal": 0}, "binding_energy_eV": {"r²SCAN": 1.22, "HSE06": 1.27, "dielectric-dependent r²SCAN hybrid": 1.19}, "agreement": "All find attraction. They span 0.08 eV, or 7% of their mean size.", "by_charge": {"+1": {"r²SCAN at the core": "8 Si at 2.47–3.08 Å, 0.0 μB", "r²SCAN in the perfect crystal": "4 Si at 2.45–2.74 Å, 0.0 μB", "binding_eV": {"r²SCAN": 1.45, "HSE06": 1.48}}, "0": {"r²SCAN at the core": "8 Si at 2.49–3.08 Å, 1.0 μB", "r²SCAN in the perfect crystal": "4 Si at 2.50 Å, 1.0 μB", "binding_eV": {"r²SCAN": 1.21, "HSE06": 1.19}}, "−1": {"r²SCAN at the core": "8 Si at 2.49–3.07 Å, 0.0 μB, but not stable while the clean core is neutral, so the core itself may hold these carriers", "r²SCAN in the perfect crystal": "4 Si at 2.49 Å, 2.0 μB"}, "−2": {"r²SCAN at the core": "7 Si at 2.54–2.76 Å, 1.0 μB, but not stable while the clean core is neutral, so the core itself may hold these carriers", "r²SCAN in the perfect crystal": "not calculated"}}, "charge_levels": {"about": "Transitions between the charges that count, in eV above the perfect crystal's valence edge, so with no shallow, hydrogen-like ones. HSE06 has only the charges that r²SCAN makes stable, or nearly so, in or near its gap, at the core or in the crystal. The core's are given only within the window in which the clean core stays neutral, as judged by the clean array's bands and by opening a bond to trap two carriers.", "r²SCAN": {"crystal's_gap": 0.77, "in_the_perfect_crystal": {"+1/0": 0.15, "0/−1": 0.51}, "window": [0.14, 0.73], "at_the_core": {"+1/0": 0.39}, "binding_eV_with_the_Fermi_level_at_the_window's_ends": [1.45, 1.01]}, "HSE06": {"crystal's_gap": 1.15, "in_the_perfect_crystal": {"+1/0": 0.36, "0/−1": 0.81}, "window": [0.16, 1.11], "at_the_core": {"+1/0": 0.65}, "binding_eV_with_the_Fermi_level_at_the_window's_ends": [1.48, 0.92]}}, "by_place": {"about": "r²SCAN's binding at each unlike place that it relaxed, with the charge 0 there and in the perfect crystal.", "columns": ["x from the core's middle (Å)", "y", "the clean site's volume (% over the crystal's)", "nearest atoms", "binding (eV)"], "rows": [[-0.7, 1.2, 1.1, "8 Si at 2.49–3.08 Å", 1.21], [0.7, 1.1, 1.9, "6 Si at 2.46–2.96 Å", 1.02], [-0.4, -0.4, 1.1, "7 Si at 2.39–2.97 Å", 0.83], [-1.6, -0.2, 8.3, "4 Si at 2.50–2.57 Å", 0.45], [-0.9, 3.4, -5.0, "6 Si at 2.43–2.84 Å", 0.39], [-9.5, -8.8, 0.1, "4 Si at 2.50–2.51 Å", 0.03, "between the dislocations"]]}, "structures_in_r²SCAN": {"about": "Of the main states. Atoms are given in Å from the guest, with z along the line, and at the core y normal to {111}. The crystal's nearest neighbours are 2.36 Å apart. A Löwdin charge depends on its basis, and suits only a comparison of the two places.", "clean_core": {"period_ang": 7.7, "in_7.70_ang_of_line": {"rings_of_3_4_5_or_7_atoms": {"5": 3}, "atoms_without_their_four_usual_neighbours": {}}, "shortest_and_longest_bonds_ang": {"Si–Si": [2.31, 2.46]}, "least_and_greatest_bond_angle_deg": [90, 126]}, "at_the_core": {"ang_from_the_core's_middle": 1.4, "side": "the extra half-plane's (compressed)", "clean_site's_Voronoi_volume_percent_over_the_crystal's": 1.1, "clean_site's_neighbours": {"Si": 4}, "electron's_potential_energy_at_the_clean_site_over_the_far_atoms'_eV": 0.02, "nearest_atoms": "8 Si at 2.47–3.08 Å", "ang_off_its_site": 1.03, "host_atoms_that_moved_over_0.3_bonds": 0, "Lowdin_charge_e": 0.42, "moment_added_to_the_cell_muB": 0.0, "charge_correction_eV": 0.07, "atoms": ["Ta 0.00 0.00 0.00", "Si 0.82 1.80 1.48", "Si 0.87 -0.55 -2.28", "Si -1.08 -1.40 1.80", "Si -2.47 -0.68 -0.28", "Si -0.34 2.57 -0.57", "Si 2.32 -1.24 0.67", "Si -1.30 -1.46 -2.21", "Si -2.53 1.70 -0.39", "Si 0.76 1.78 -2.53", "Si 3.85 -0.67 -1.04", "Si 2.97 2.61 1.10", "Si -0.38 2.58 3.33"]}, "in_the_perfect_crystal": {"nearest_atoms": "4 Si at 2.50 Å", "ang_off_its_site": 0.0, "host_atoms_that_moved_over_0.3_bonds": 0, "Lowdin_charge_e": 0.65, "moment_added_to_the_cell_muB": 1.0, "guest's_Hirshfeld_moment_muB": 0.65, "relaxation_volume_from_the_cell's_pressure_ang3": 9.9, "atoms": ["Ta 0.00 0.00 0.00", "Si 1.19 -0.85 -2.03", "Si 1.20 -0.84 2.03", "Si -0.01 2.50 0.01", "Si -2.36 -0.82 0.00", "Si -0.01 0.00 -3.87", "Si -0.01 0.01 3.87", "Si 2.25 3.15 0.00", "Si -2.22 -3.17 0.00", "Si -1.13 3.18 -1.95", "Si -3.38 0.01 1.95", "Si 3.38 -0.01 -1.94", "Si 1.13 -3.19 1.94", "Si -3.38 0.01 -1.95", "Si -1.13 3.19 1.95", "Si 3.39 -0.01 1.95", "Si 1.14 -3.19 -1.95"]}}, "run_times": ["r²SCAN relaxation of the host alone in the dipole's cell, with a search for lower electronic states, in our DFT code (576 atoms): 293 s on 32 vCPUs (AMD EPYC).", "a search of a defect's sites and shapes, with the learned potential PET-MAD, 2 runs (576 atoms): 411 to 451 s each on 16 vCPUs (AMD EPYC).", "r²SCAN relaxation of the defect in the dipole's cell, with a search for lower electronic states, in our DFT code, 13 runs (576 atoms): 44 to 244 s each on one H100.", "relaxations with a learned potential, and not DFT, 7 runs (576 atoms): 6 to 13 s each on one shared H100.", "r²SCAN relaxation of the host after the guest has left, in the dipole's cell, with a search for lower electronic states, in our DFT code, 4 runs (576 atoms): 27 to 30 s each on one H100.", "HSE06 single point of the defect in the dipole's cell, with a search for lower electronic states, in our DFT code, 3 runs (576 atoms): 64 to 445 s each on one H100.", "HSE06 single point of the host alone in the dipole's cell, with a search for lower electronic states, in our DFT code (576 atoms): 46 s on one H100.", "r²SCAN relaxation of carriers that the clean core traps, in the dipole's cell, with a search for lower electronic states, in our DFT code, 2 runs (576 atoms): 335 to 360 s each on 32 vCPUs (AMD EPYC).", "dielectric-dependent r²SCAN hybrid single point of the defect in the dipole's cell, with a search for lower electronic states, in our DFT code (576 atoms): 74 s on one H100.", "dielectric-dependent r²SCAN hybrid single point of the host alone in the dipole's cell, with a search for lower electronic states, in our DFT code (576 atoms): 57 s on one H200.", "r²SCAN relaxation of the host alone in the perfect supercell, with a search for lower electronic states, in our DFT code (576 atoms): 321 s on 32 vCPUs (AMD EPYC).", "r²SCAN relaxation of the defect in the perfect supercell, with a search for lower electronic states, in our DFT code, 9 runs (576 atoms): 44 to 143 s each on one H100.", "HSE06 single point of the defect in the perfect supercell, with a search for lower electronic states, in our DFT code, 3 runs (576 atoms): 58 to 212 s each on one H100.", "HSE06 single point of the host alone in the perfect supercell, with a search for lower electronic states, in our DFT code (576 atoms): 47 s on one H100.", "dielectric-dependent r²SCAN hybrid single point of the defect in the perfect supercell, with a search for lower electronic states, in our DFT code (576 atoms): 251 s on one H100.", "dielectric-dependent r²SCAN hybrid single point of the host alone in the perfect supercell, with a search for lower electronic states, in our DFT code (576 atoms): 56 s on one H200."]}